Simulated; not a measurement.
{"formula": "Sr(NO3)2", "space_group": "Pa-3", "property": "point defect", "of": {"defect": "Er on Sr's site"}, "method": {"name": "HSE06 supercell at one k-point, with the atoms held where r²SCAN left them after a search in PBEsol, and corrected for its size, with the 4f electrons of Er held in the core, as many as Er³⁺ has", "program": "VASP 6.6.1, with our DFT code for the band gap and the permittivities, and pydefect 0.10.1 for the correction", "known_error": "This sort of defect wasn't checked systematically, but donors' levels deeper than 0.1 eV were 0.3 eV from measured ones on average, and anion vacancies' 0.5 eV; any level at which the 4f shell of Er gains or loses an electron is missing, and so is any charge that needs one."}, "notes": ["The remaining notes are on the crystal's structure and ground state.", "The gap in r²SCAN is typically 20 to 30% too narrow, by our tests."], "caution": "Some of these results are doubtful; see the notes after them.", "structure": {"cell": {"a": 7.767}, "sites": [["Sr", "4a", 0, 0, 0], ["N", "8c", 0.3412, 0.3412, 0.3412], ["O", "24d", 0.0273, 0.7296, 0.7806]], "relaxed_in": "r²SCAN", "starting_structure": "a measured one from the Crystallography Open Database"}, "values": {"stable_charges": null, "transition_levels": null}, "ground_state": {"method": "r²SCAN", "program": "our DFT code", "energy_above_hull_meV_per_atom": 0, "magnetic_order": "none"}, "notes_on_the_results": {"notes": ["Charges from +1 to −3 were calculated, in a supercell of 72 atoms whose images lie 11.0 Å apart. There, at one mean-value k-point, away from Γ, VASP relaxed 20 defect structures with PBEsol, and then, with r²SCAN, the best at each charge that the defect held. A relaxation stops, often at its first step in the second functional, once it is predicted to gain under 4 meV more in the first or 8 meV in the second, and that gain is counted. One that runs out of steps may have up to 50 meV left. The size correction (after Kumagai and Oba) uses a static permittivity of 5.6.", "VASP then ran HSE06 on four of the defect's structures and on the perfect cell, with the atoms held. Those are the states that were stable in r²SCAN or might become so, and the hybrid hasn't tested any other charge. The valence-band top is the perfect cell's highest level, moved by r²SCAN's step from its k-point to the true top, and the gap of 5.9 eV is HSE06's by our DFT code.", "Its levels in HSE06 aren't settled, since not every run finished soundly.", "Counting from the valence-band top, the study from r²SCAN's energies, in the same gap, has (+1/0) at 4.13 eV; (0/−1) at 4.99 eV; (−1/−2) at 5.68 eV. Not all of that study's levels are settled.", "These further numbers aren't settled. By HSE06's own states, at +1, 0 and −2, (+1/0) lies 1.74 eV below the conduction-band bottom, and (0/−2) lies 0.42 eV below the conduction-band bottom."]}, "run_times": {"this_property": ["Our DFT code, r²SCAN single point (36 atoms, 3×3×3 k-mesh): 7 s on 4 vCPUs (Intel Xeon 6975P-C).", "Our DFT code, HSE06 single point (36 atoms, 3×3×3 k-mesh): 44 s on 16 vCPUs (AMD EPYC).", "Our DFT code, HSE06 single point with band energies (36 atoms, 3×3×3 k-mesh, bands at 1 k-point): 76 s on 16 vCPUs (AMD EPYC).", "Our DFT code, r²SCAN single point with band energies (36 atoms, 54 k-points, bands at 4 k-points): 16 s on 4 vCPUs (AMD EPYC).", "Our DFT code, r²SCAN DFPT Γ-point phonons, permittivity and Born charges with their ground state (36 atoms, 3×3×3 k-mesh, further k-points of its own for the field's response): 47 s on 16 vCPUs (AMD EPYC).", "pydefect, finite-size charge corrections, 23 runs: 2 to 3 s each on 4 vCPUs, summing to 59 s.", "Its runs, timed or not, include those on the perfect crystal, and the semilocal search for the defect's structures."]}}